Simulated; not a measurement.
{"formula": "ZrO2", "space_group": "P2_1/c", "property": "a calculation that gave no result", "of": "relaxed structure and ground state", "method": {"name": "AM05", "program": "VASP 6.6.1", "in_general": "The crystal is relaxed with density functional theory in VASP, a plane-wave PAW code, using AM05, a GGA functional, with spin. DFT starts from a learned potential's guess (PET-MAD or PET-OMat) where that lies near the starting structure, and from the starting structure too where the guess goes far. A few collinear magnetic orders are tried wherever a moment survives, and the relaxation keeps the starting symmetry unless such an order lowers it. All this is at 0 K, for perfectly ordered crystals, without zero-point energy, spin–orbit coupling, a Hubbard U or long-range dispersion forces. VASP gives the energies, forces and stresses, and our own optimiser moves the atoms and the cell, with the stress corrected for the finite cutoff."}, "notes": ["Its times may leave out other runs that it had begun."], "structure": {"relaxed_in": null, "starting_structure": "a measured one from the Crystallography Open Database", "before_relaxation": {"space_group": "P2_1/c", "cell": {"a": 5.148, "b": 5.21, "c": 5.316, "beta": 99.21}, "sites": [["Zr", "4e", 0.2247, 0.0399, 0.2909], ["O", "4e", 0.051, 0.7401, 0.522], ["O", "4e", 0.432, 0.171, 0.658]]}}, "notes_on_the_results": {"notes": ["The electrons did not reach self-consistency."]}, "run_times": {"this_calculation": ["VASP, AM05 single point, with its SCF unconverged, 2 runs (12 atoms, 36 k-points, spin-polarised, light settings): 7.5 to 7.8 min each on 16 vCPUs (AMD EPYC).", "VASP, check of an input that wasn't run, unfinished: 1 s on 16 vCPUs (Intel Xeon).", "Together these used 4.1 vCPU-hours."]}}